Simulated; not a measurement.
{"formula": "RbK2Au3Sb2", "space_group": "R-3m", "property": "orbital make-up of the electronic states", "method": {"name": "r²SCAN+rVV10, with Löwdin's projections of the states", "program": "our DFT code", "known_error": "In our tests on 61 crystals, our DFT code and VASP agreed within 0.05 eV on a centre and 1 point on a share nine times in ten, but another choice of orbitals often changes a share by 10 to 60% of itself, and typically moves a centre by 0.1 eV, or by 0.3 for an early metal's d and 0.7 for a metal's p."}, "notes": ["Our DFT code projects the states on free atoms' orbitals, made orthogonal by Löwdin's method, and our own script averages over energy, so counts and shares are approximate.", "A shell's centre is the mean energy of the middle 80% of its filled states, over all its element's atoms, and its marks are the means around their 10% and 90% points. Its count includes its share of the bonds, so a formally empty shell has one too.", "The shares of the highest filled and the lowest empty state are means over any states that are degenerate with them. Those within 0.3 eV can differ, since a flatter band nearby can outweigh that state.", "These states are calculated without spin–orbit coupling, which would split Au 5d, Rb 4p and Sb 5p.", "The remaining notes are on the crystal's structure and ground state.", "Without spin–orbit coupling, a narrow gap in r²SCAN+rVV10 of a compound of Sb, Te, Hg or Tl can be too wide as well as too narrow.", "With spin–orbit coupling a gap in r²SCAN+rVV10 is usually too narrow, so it needn't be nearer the real one than the gap without."], "caution": "Some of these results are doubtful; see the notes after them.", "values": {"filled_shells": {"Rb 4p": {"electrons_per_atom": 6.0, "centre_eV": -11.82, "lower_mark_eV": -11.8, "upper_mark_eV": -11.8}, "K 3p": {"electrons_per_atom": 6.0, "centre_eV": -14.42, "lower_mark_eV": -14.6, "upper_mark_eV": -14.3}, "Au 5d": {"electrons_per_atom": 9.8, "centre_eV": -3.64, "lower_mark_eV": -4.8, "upper_mark_eV": -2.4}, "Sb 5s": {"electrons_per_atom": 1.7, "centre_eV": -8.62, "lower_mark_eV": -9.8, "upper_mark_eV": -3.9}, "Sb 5p": {"electrons_per_atom": 4.2, "centre_eV": -1.73, "lower_mark_eV": -4.7, "upper_mark_eV": -0.3}}, "shares_within_0.3_eV_of_the_valence_band_top_percent": {"Sb 5p": 67, "Au 5d": 20, "the rest": 13}, "shares_within_0.3_eV_of_the_conduction_band_bottom_percent": {"Sb 5p": 8, "Sb 5s": 3, "Au 5d": 2, "the rest": 87}, "shares_of_the_highest_filled_state_percent": {"Sb 5p": 82, "Au 5d": 12, "the rest": 5}, "shares_of_the_lowest_empty_state_percent": {"Sb 5p": 11, "Sb 5s": 5, "the rest": 84}}, "structure": {"cell": {"a": 6.213, "c": 21.608}, "sites": [["Rb", "3a", 0, 0, 0], ["K", "6c", 0, 0, 0.4205], ["Au", "9d", 0.5, 0, 0.5], ["Sb", "6c", 0, 0, 0.2586]], "relaxed_in": "r²SCAN+rVV10", "starting_structure": "a calculated one from the Open Quantum Materials Database"}, "ground_state": {"method": "r²SCAN+rVV10", "program": "our DFT code", "energy_above_hull_meV_per_atom": 0, "magnetic_order": "none"}, "notes_on_the_results": {"notes": ["Energies are from the valence-band top, and states are counted down to −12 eV, or −17 for Rb 4p, K 3p, Sb 5s and Sb 5p. A shell may have gaps between its marks, so its centre is a mean and needn't be a level. Weight in a distant band can pull a mark far out, and the centre too.", "The highest energy at which Rb 4p holds most of the states is −11.76 eV, and the next band begins 1.60 eV above that. The highest energy at which K 3p holds most of the states is −14.31 eV, and the next band begins 2.45 eV above that.", "The rest of the states lies in shells that aren't named, such as most elements' outer s, or in no orbital, as between the atoms. At the conduction-band bottom it is so large that the named shells are a poor description. Most metals' empty p shells aren't projected on, so their neighbours' counts and shares take in part of that weight."]}, "run_times": {"this_property": ["Our DFT code, r²SCAN+rVV10 single point with density of states (8 atoms, 5×5×5 k-mesh, 11×11×11 k-mesh for the density of states): 24 s on 16 vCPUs (Intel Xeon)."]}}